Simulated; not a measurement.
{"formula": "TaMnFeAl", "space_group": "F-43m", "property": "optical response and colour of a metal", "method": {"name": "r²SCAN", "program": "dft", "known_error": "In our tests on 21 metals, its reflectance near 633 nm missed the measured one by 4 percentage points in the median, but by 19 to 28 in copper, TiN and AuAl₂, and in an earlier test by 38 in VN."}, "notes": ["The spectrum is that of independent particles, without local fields or spin–orbit coupling. The free electrons' damping isn't calculated, but taken as 0.1 eV. The transitions between bands are smeared by 0.1 eV, and their lifetimes, which would smooth peaks and dips, are left out.", "A reflectance is a flat surface's at normal incidence, and the colour is that of its mirror reflection in daylight. They and ε are means over polarisations. The film is free-standing and has that mean ε, and the sunlight is AM1.5G. The sphere is far smaller than the wavelength, and a value for a range is a mean over photon energy. The dip is the lowest clear local minimum from 390 to 750 nm, and its place is only rough.", "These are the figures of the magnetic order that is given, and can change much with that order. The plasma energy and colour can be far off if the moments are false.", "The lowest plasmon is taken as the first energy at which ε₁ rises through zero with an ε₂ under 2, or under 5 if that zero is sharp. The strongest peak of energy loss can lie far higher. Over 8 eV ε₁ often grazes zero, so the plasmon can be many eV wide, and another zero could have counted. Its energy hasn't been tested against measurement.", "The remaining notes are on the crystal's structure and ground state.", "r²SCAN puts the magnetic metals Cr, Fe and Co too low in energy beside many of their compounds, so one that has been made can seem unstable, most of all where that element is among its competing phases.", "r²SCAN can give a metal moments that are too large, or that the real one lacks, and can choose the wrong order."], "values": {"unscreened_plasma_energy_of_free_electrons_eV": 3.28, "lowest_plasmon_eV": 18.97, "interband_onset_eV": null, "reflectance_percent": {"450 nm": 48, "550 nm": 47, "633 nm": 52, "650 nm": 51}, "permittivity_at_633_nm": {"ε1": 4.5, "ε2": 21}, "dip_in_reflectance": {"wavelength_nm": 520, "reflectance_percent": 45}, "interband_ε2": {"0.5 eV": 52, "0.75 eV": 43, "1 eV": 35, "1.25 eV": 25, "1.5 eV": 23, "2 eV": 21, "3 eV": 17, "5 eV": 11}, "colour_CIELAB": {"L*": 75, "a*": 4, "b*": 0, "C*": 4}, "sunlight_absorbed_by_an_opaque_piece_percent": 47, "daylight_through_a_10_nm_film_percent": 25, "absorption_of_a_small_sphere_in_water_um2_per_um3": {"400 to 700 nm": 12, "700 to 1350 nm": 5.4}, "mean_interband_ε2_from_800_to_2500_nm": 35}, "structure": {"cell": {"a": 6.119}, "sites": [["Ta", "4a", 0, 0, 0], ["Mn", "4c", 0.25, 0.25, 0.25], ["Fe", "4d", 0.75, 0.75, 0.75], ["Al", "4b", 0.5, 0.5, 0.5]], "relaxed_in": "r²SCAN", "starting_structure": "a calculated one from the Open Quantum Materials Database"}, "ground_state": {"method": "r²SCAN", "program": "dft", "energy_above_hull_meV_per_atom": 74, "magnetic_order": "ferrimagnetic"}, "notes_on_the_results": {"notes": ["The mean ε₁ first rises through zero at 0.49 eV, but with an ε₂ of 61 that is too damped to count as a plasmon. The lowest zero that is sharp, or has little loss, is the plasmon at 18.97 eV.", "Up to 8 eV, the mean ε₂ of the transitions between bands has a local peak of 54 at 0.4 eV. It is already over 1 at 0.3 eV, the lowest energy that is looked at, so no onset is given. A clear window, in which it stays under 1 just above the plasmon, is looked for only where the plasmon lies under 5 eV.", "The absorption of a small sphere of it in water has no strong, clear peak between 0.5 and 5 eV, but rises to 50 μm² per μm³ by 5 eV. The sphere's plasmon needs ε₁ near −3.5 and a small ε₂."]}, "run_times": {"this_property": ["r²SCAN single point with independent-particle optics (4 atoms, 16×16×16 k-mesh, 61 bands, k·p interpolation between the k-points, spin-polarised): 1.7 min on 4 vCPUs (AMD EPYC)."]}}